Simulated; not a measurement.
{"formula": "La6CoSn2S14", "space_group": "P3", "property": "band gap", "method": {"name": "HSE06, without phonons or spin–orbit coupling, but for the values that name the coupling", "program": "dft", "known_error": "In our tests on 44 magnetic insulators of 3d metals, HSE06 missed the measured gap, mostly an edge of absorption, by 0.7 eV on average, and was usually too wide."}, "notes": ["The least direct gap is taken within one spin.", "HSE06's band edges were sought on its k-mesh, at points where the ground state's bands lie at or near their edges, and where its own levels pointed to a narrower gap. So a place that symmetry doesn't fix is usually taken from those bands, and is only rough.", "HSE06 can open a false gap in a magnetic chalcogenide, pnictide or intermetallic compound of V, Cr, Fe, Co or Ni that is really a metal, or make a real gap far too wide: in one of our tests three times the measured one.", "Excitations within a partly filled d shell can absorb light far below this gap.", "That is with the moments along c, and is only an estimate, since a magnet's band edges may be other states in the two methods.", "Coordinates of k are in the reciprocal axes of the conventional cell.", "The remaining notes are on the crystal's structure and ground state.", "r²SCAN can choose the wrong magnetic order, or give one to a crystal that really has none."], "caution": "The crystal's structure or ground state is in some doubt; see the notes after the results.", "values": {"band_gap_eV": 3.03, "gap_type": "indirect", "valence_top_at": "Γ", "conduction_bottom_at": "near k = (0.29, 0.29, 0.01)", "least_direct_gap_eV": 3.11, "least_direct_gap_at": "near k = (0.29, 0.29, 0.01)", "band_gap_with_spin_orbit_eV": 3.03}, "structure": {"cell": {"a": 10.321, "c": 6.061}, "sites": [["La", "3d", 0.1334, 0.3561, 0], ["La", "3d", 0.3547, 0.2197, 0.5015], ["Co", "1a", 0, 0, 0.7809], ["Sn", "1b", "1/3", "2/3", 0.4277], ["Sn", "1c", "2/3", "1/3", 0.9226], ["S", "1b", "1/3", "2/3", 0.8155], ["S", "1c", "2/3", "1/3", 0.3107], ["S", "3d", 0.0935, 0.2397, 0.5509], ["S", "3d", 0.0911, 0.5768, 0.2638], ["S", "3d", 0.2421, 0.1507, 0.0113], ["S", "3d", 0.5173, 0.091, 0.7582]], "relaxed_in": "r²SCAN", "starting_structure": "a guess, made by putting other elements into a known structure and scaling its cell"}, "ground_state": {"method": "r²SCAN", "program": "dft", "energy_above_hull_meV_per_atom": 11, "band_gap_eV": 1.4, "band_gap_with_spin_orbit_eV": 1.4, "magnetic_order": "ferromagnetic", "kind_of_order_is_decided_in_this_method": false}, "notes_on_the_results": {"notes": ["Both edges belong to the minority spin.", "Spin–orbit coupling doesn't change the gap in r²SCAN on this structure, and so is taken not to change HSE06's.", "The remaining notes are on the crystal's structure and ground state.", "The magnetic order is undecided, since the lowest states are too close to rank with confidence."]}, "run_times": {"this_property": ["HSE06 single point with band energies (23 atoms, 16 k-points, bands at 1 k-point, spin-polarised): 2.6 min on 16 vCPUs (Intel Xeon)."]}}